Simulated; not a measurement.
{"formula": "Li2Sm2Ge3", "space_group": "Cmcm", "property": "relaxed structure and formation energy", "method": {"name": "r²SCAN", "program": "our DFT code", "known_error": "On compounds of trivalent lanthanides with 4f in the core in our tests, it missed measured volumes by 1.5% and five formation enthalpies by 0.1 eV per atom on average. Its competing phases and elements may have used one too. Put on one zero, their energies agreed within 0.13 meV per atom in nine of ten, but about one magnetic run in fifty ended in another state."}, "notes": ["A learned potential took the relaxation's first steps, and DFT finished it. No distortion of lower symmetry was looked for, except any that an order of spins or orbitals brings, so the crystal may be unstable against one.", "The hull is built from a list of measured and predicted phases of these elements, in the same method. Most of those were relaxed by a learned potential and then loosely by DFT, which in a few left the potential's cell as it was.", "The states at the Fermi level are averaged over about 0.1 eV.", "A label such as Sm1 counts that element's sites, in the structure's order.", "Our list of phases has no other structure of this formula, so none was compared.", "Sm is calculated as trivalent, with its 4f electrons held in the core, so their moment and levels are left out. Its PAW file is pslibrary's, regenerated with an added f projector that was set by agreement with VASP.", "Holding 4f in the core leaves false steps in formation energy from one lanthanide to the next. The energy above the hull mostly cancels these steps. A frozen 4f shell overstates the lanthanides' contraction. In our r²SCAN tests against measured cells, insulators' volumes were typically 2% too large with Pr or Nd and 1 to 2% too small with Dy to Tm, against 0.5% too large with Y, La or Lu."], "values": {"formation_energy_eV_per_atom": -0.79, "energy_above_hull_meV_per_atom": 0, "band_gap_eV": 0.0, "states_at_fermi_level_per_eV_per_atom": 0.18, "unenhanced_sommerfeld_coefficient_mJ_per_K2_per_mol_of_atoms": 0.42, "density_g_per_cm3": 6.35, "volume_Å3_per_atom": 19.9, "magnetic_order_without_4f_moments": "none", "dimensions_of_bonding": 3, "is_polar": false, "nearest_neighbours_Å": {"Ge–Ge": 2.47, "Li–Ge": 2.55, "Sm–Ge": 3.08}, "neighbours": {"Li": "4 Ge (1 at 2.55, 2 at 2.60 and 1 at 2.69 Å), 1 Li at 2.59 Å and 3 Sm (1 at 3.09 and 2 at 3.12 Å)", "Sm1": "6 Ge (4 at 3.08 and 2 at 3.15 Å) and 6 Li (2 at 3.09 and 4 at 3.12 Å) [2 more Ge at 3.62 Å]", "Sm2": "9 Ge (4 at 3.09, 1 at 3.10 and 4 at 3.30 Å)", "Ge1": "6 Li (4 at 2.60 and 2 at 2.69 Å) and 3 Sm (1 at 3.10 and 2 at 3.15 Å) [2 more Sm at 3.62 Å]", "Ge2": "2 Ge at 2.47 and 2.51 Å, 1 Li at 2.55 Å and 6 Sm (2 at 3.08, 2 at 3.09 and 2 at 3.30 Å)"}, "shortest_distances_of_other_pairs_Å": {"Sm–Sm": 3.89}, "lowest_mixture_of_other_formulas": [{"formula": "Li12Sm11Ge16", "space_group": "Immm", "share_of_atoms": 0.76, "formation_energy_eV_per_atom": -0.783, "structure_is_by_analogy": true}, {"formula": "LiSmGe2", "space_group": "Pnma", "share_of_atoms": 0.182, "formation_energy_eV_per_atom": -0.739, "structure_is_from": "the Materials Project"}, {"formula": "LiSm4Ge4", "space_group": "Pnma", "share_of_atoms": 0.058, "formation_energy_eV_per_atom": -0.939, "structure_is_by_analogy": true}], "energy_above_that_mixture_meV_per_atom": -6}, "measured": ["Measured at 200 K: a = 4.372 Å, b = 18.494 Å and c = 6.840 Å (Guo et al., Inorganic Chemistry, 2012; COD 4328554). The relaxed volume is 0.7% larger. In the measured cell, the relaxed fractional coordinates put every atom within 0.02 Å of its measured place.", "Measured: volume 19.75 Å³/atom (200 K, diffraction)."], "structure": {"cell": {"a": 4.384, "b": 18.517, "c": 6.863}, "sites": [["Li", "8f", 0, 0.1914, 0.0613], ["Sm", "4c", 0, 0.3426, 0.25], ["Sm", "4c", 0, 0.5528, 0.25], ["Ge", "4c", 0, 0.7204, 0.25], ["Ge", "8f", 0, 0.062, 0.567]], "relaxed_in": "r²SCAN", "before_relaxation": {"source": "a measured one from the Crystallography Open Database", "space_group": "Cmcm", "cell": {"a": 4.372, "b": 18.494, "c": 6.84}, "sites": [["Li", "8f", 0, 0.1912, 0.0641], ["Sm", "4c", 0, 0.3423, 0.25], ["Sm", "4c", 0, 0.552, 0.25], ["Ge", "4c", 0, 0.7202, 0.25], ["Ge", "8f", 0, 0.062, 0.5669]]}}, "notes_on_the_results": {"notes": ["The formation energy is relative to bcc Li, rhombohedral Sm and diamond Ge.", "The relaxed crystal is itself among the listed phases, one from the Materials Project, and the Materials Project or the COD lists a sample in its space group.", "No moments survive from a start with parallel spins.", "It has no gap, as the valence and conduction bands overlap, by at least 0.51 eV."]}, "run_times": {"relaxation_and_ground_state": ["Our DFT code, r²SCAN single point, 2 runs (14 atoms): 13 s (135 k-points, light settings) and 19 s (36 k-points, spin-polarised) on 4 vCPUs (AMD EPYC).", "Our DFT code, r²SCAN single point, 2 runs (14 atoms): 8 s (135 k-points, spin-polarised, light settings) and 11 s (360 k-points) on 16 vCPUs (AMD EPYC).", "Our DFT code, r²SCAN relaxation (14 atoms, 162 k-points, 6 steps): 12 s on 16 vCPUs (Intel Xeon).", "Our DFT code, r²SCAN single point with band energies, 3 runs (14 atoms, 162 k-points): from 12 s (bands at 26 k-points) to 24 s (bands at 494 k-points) on 16 vCPUs (AMD EPYC), summing to 53 s.", "Our DFT code, r²SCAN single point with band energies (14 atoms, 162 k-points, bands at 19 k-points): 24 s on 4 vCPUs (AMD EPYC).", "Together these used 26 vCPU-minutes."]}}